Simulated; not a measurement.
{"formula": "KTaS5", "space_group": "P2_1/c", "property": "point defect", "of": {"defect": "F on S's site", "site": ["S", "4e", 0.4453, 0.083, 0.0538]}, "method": {"name": "HSE06 supercell at one k-point, with the atoms held where r²SCAN left them after a search in PBEsol, and corrected for its size", "program": "VASP 6.6.1, with our DFT code for the band gap and the permittivities, and pydefect 0.10.1 for the correction"}, "notes": ["VASP then ran HSE06 on three of the defect's structures and on the perfect cell, with the atoms held. Those are the states that were stable in r²SCAN or might become so, and the hybrid hasn't tested any other charge. The valence-band top is the perfect cell's highest level, moved by r²SCAN's step from its k-point to the true top, and the gap of 2.4 eV is HSE06's by our DFT code. These values leave out spin–orbit coupling, which hardly changes the ground state's gap.", "Only the nearest neighbours are listed, so longer bonds may be left out.", "The remaining notes are on the crystal's structure and ground state.", "The gap in r²SCAN is typically 20 to 30% too narrow, by our tests."], "caution": "Some of these results are doubtful; see the notes after them.", "values": {"host_band_gap_eV": 2.42, "stable_charges": [1, -1], "further_charges_may_be_stable": true, "transition_levels": [{"charges": "+1/-1", "above_valence_band_eV": 1.4, "below_conduction_band_eV": 1.03}]}, "structure": {"cell": {"a": 15.388, "b": 6.466, "c": 15.615, "beta": 120.47}, "sites": [["K", "4e", 0.1493, 0.1392, 0.0852], ["K", "4e", 0.3496, 0.6371, 0.9323], ["Ta", "4e", 0.0362, 0.0659, 0.7444], ["Ta", "4e", 0.4649, 0.5815, 0.7084], ["S", "4e", 0.0402, 0.6508, 0.3775], ["S", "4e", 0.0572, 0.5966, 0.1094], ["S", "4e", 0.1112, 0.7308, 0.7378], ["S", "4e", 0.1237, 0.1622, 0.3751], ["S", "4e", 0.2046, 0.2167, 0.8128], ["S", "4e", 0.297, 0.7385, 0.6056], ["S", "4e", 0.3754, 0.6464, 0.2496], ["S", "4e", 0.3885, 0.2471, 0.6263], ["S", "4e", 0.4453, 0.083, 0.0538], ["S", "4e", 0.4594, 0.1342, 0.3372]], "relaxed_in": "r²SCAN", "starting_structure": "a measured one from the Crystallography Open Database"}, "ground_state": {"method": "r²SCAN", "program": "our DFT code", "energy_above_hull_meV_per_atom": 0, "magnetic_order": "none"}, "notes_on_the_results": {"notes": ["Charges from +1 to −1 were calculated, in a supercell of 112 atoms whose images lie 12.9 Å apart. There, at one mean-value k-point, away from Γ, VASP relaxed 13 defect structures with PBEsol, and then, with r²SCAN, the best at each charge that the defect held. A relaxation stops, often at its first step in the second functional, once it is predicted to gain under 4 meV more in the first or 8 meV in the second, and that gain is counted. One that runs out of steps may have up to 50 meV left. The size correction (after Kumagai and Oba) uses a static permittivity taken as 6.7 to 13.0 by axis. In our DFT code's perturbation theory with r²SCAN a polar vibration is too near zero in frequency to fix the permittivity, and that vibration is taken as real and very soft. Of three sites it is on the one that is lowest at a charge of +1, by 0.36 and 1.19 eV in PBEsol. Its other charges were started only there, and on another site its levels may differ. Of the ten sites that S has, only three were calculated.", "As the Fermi level rises through the gap, the defect's charge goes from +1 to −1. (+1/−1) lies 1.40 eV above the valence-band top and 1.03 eV below the conduction-band bottom. It takes more than one electron at once, but there the charge 0 lies 0.01 eV higher, so near that a negative U isn't shown.", "Counting from the valence-band top, the study from r²SCAN's energies, in the same gap, has (+1/0) at 1.26 eV; (0/−1) at 1.38 eV.", "At a charge of +1, it has 1 Ta at 2.00 Å, where S had 1 S at 2.06 Å and 1 Ta at 2.51 Å (of which 1 S is now 2.91 Å away), and lies 0.7 Å off the site, and one S atom has moved 0.8 Å away from the defect's site. At a charge of −1, it has 1 Ta at 2.05 Å, where S had 1 S at 2.06 Å and 1 Ta at 2.51 Å (of which 1 S is now 2.70 Å away), and lies 0.8 Å off the site.", "HSE06 often makes so wide a gap too narrow, by a few tenths of an eV or, in the widest, by over 2 eV, so levels may lie further from one edge or both than is given, and one just inside the true gap may be missed."], "on_the_method": {"known_error": "Twenty donors' levels were 0.13 eV from measured ones on average, but the eight deeper than 0.1 eV were 0.3 off and the worst 1.2."}}, "run_times": {"this_property": ["Our DFT code, r²SCAN single point (56 atoms, 12 k-points): 2.0 min on 16 vCPUs (Intel Xeon).", "Our DFT code, HSE06 single point with band energies (56 atoms, 9 k-points, bands at 3 k-points): 20 min on 32 vCPUs (Intel Xeon).", "Our DFT code, r²SCAN single point with band energies (56 atoms, 20 k-points, bands at 4 k-points): 38 s on 16 vCPUs (Intel Xeon).", "Our DFT code, r²SCAN DFPT Γ-point phonons, permittivity and Born charges with their ground state (56 atoms, 15 k-points, further k-points of its own for the field's response): 9.4 min on 16 vCPUs (Intel Xeon).", "pydefect, finite-size charge corrections, 14 runs: 2 to 3 s each on 4 vCPUs, summing to 36 s.", "Its runs, timed or not, include those on the perfect crystal, and the semilocal search for the defect's structures."]}}